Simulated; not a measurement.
{"material": "amorphous Si₈₂N₁₃C₅ at 2.309 g/cm³", "family": "covalent amorphous films", "design": {"base": "Si", "second": "C", "second_percent": 5, "third": "N", "third_percent": 13, "fourth": null, "fourth_percent": 0, "packing": 94}, "nominal_atomic_percent": {"C": 5.0, "N": 13.0, "Si": 82.0}, "method": "One cell of this glass, which learned potentials quenched from the melt and DFT then relaxed. One cell's values scatter about the glass's. Springs hindered gas molecules from forming while it was hot, and where there is Si they also hinder any O from bonding to C or H. The density is an input. So fast a quench leaves far more dangling bonds than a real film has, and the composition may really crystallise or unmix. VASP then calculated the cells in r²SCAN+rVV10 at one k-point, without spin. A cell counts as relaxed if no force is over 0.15 eV/Å. A learned potential proposes how the ions follow a strain or a field, and directions in which it slides are pinned. That can leave one cell's modulus a fifth too high. The moduli are Voigt's averages, an upper bound. Neighbours are counted within 0.4 Å of the sum of their covalent radii but not across four-membered rings, and their means are over the atoms other than hydrogen. The mean bond length averages each kind of bond's median, and leaves out bonds to hydrogen. The formation energy is from the elements' crystals and molecules, whose runs had their own cutoff and k-meshes, with no correction. The electrons' responses are plain r²SCAN's. The spectrum is of independent electrons on a finer mesh, with the empty bands raised by HSE06's shift. The index is at 633 nm, from ε∞ in a finite field, with that spectrum's dispersion. A defect's absorption can pull a cell's index below √ε∞.", "check_against_measurements": {"summary": "Against measurements on deposited films, at their measured densities, this method's mean error, and its root-mean-square error in a change, were: Young's modulus 15% high and 31% (9 cases, and 4 with no value); index 31% high and 76% (10 cases, and 7 with no value); dielectric constant κ 4% low and 23% (13 cases, and 1 with no value). Over amorphous materials of all sorts, they were 1% high and 2% for 50 bond lengths, and 1% high and 13% for 53 coordination numbers. The index did no better than predicting no change. No formation energy or thermal conductivity was compared.", "properties": {"Young's modulus": {"bar": "missed, with an error in a change of 31%, against a bar of 22% and 143% for predicting no change", "least_change_taken_as_resolved": "37%"}, "dielectric constant κ": {"bar": "missed, with an error in a change of 23%, against a bar of 15% and 40% for predicting no change", "least_change_taken_as_resolved": "27%"}, "mean bond length": {"bar": "missed, with an error in a change of 2.7% among films, against a bar of 2% and 22% for predicting no change", "least_change_taken_as_resolved": "4%"}, "mean coordination number": {"bar": "missed, with an error in a change of 13% (15% among films), against a bar of 10% and 69% for predicting no change", "least_change_taken_as_resolved": "17%"}}, "failed": {"refractive index": "an error in a change of 76%, against a bar of 3.5% and 18% for predicting no change"}}, "atoms_in_the_cell": {"C": 5, "N": 14, "Si": 84}, "density_g_per_cm3": 2.309, "youngs_modulus_gpa": 129.301, "mean_coordination": 3.845, "mean_bond_length_angstrom": 2.218, "formation_energy_ev_per_atom": 0.041, "pressure_gpa": -4.477, "bulk_modulus_gpa": 71.938, "shear_modulus_gpa": 53.856, "failures": [], "structure_from_the_learned_potential": {"cubic_cell_side_angstrom": 12.344, "positions_angstrom": {"C": [[8.728, 4.148, 1.435], [8.795, 0.377, 4.106], [10.599, 2.771, 11.447], [1.669, 0.908, 5.639], [1.452, 3.595, 7.539]], "N": [[5.562, 7.697, 4.656], [12.036, 1.686, 7.758], [11.164, 0.103, 9.97], [10.338, 2.921, 4.664], [11.419, 0.143, 4.33], [9.844, 9.913, 4.022], [10.735, 11.276, 1.748], [10.841, 1.813, 2.096], [1.03, 0.186, 2.464], [12.157, 0.555, 0.048], [0.09, 7.373, 4.666], [4.39, 7.541, 9.085], [11.694, 4.537, 1.249], [9.252, 0.36, 12.093]], "Si": [[10.019, 11.477, 4.849], [4.157, 0.761, 9.334], [10.66, 0.904, 8.486], [2.429, 6.407, 1.19], [7.653, 12.063, 2.674], [12.044, 3.694, 10.624], [1.843, 3.488, 11.594], [10.327, 11.22, 7.231], [3.781, 2.887, 3.546], [12.21, 10.999, 10.122], [11.479, 5.493, 9.242], [11.357, 8.906, 11.01], [11.279, 6.178, 4.057], [5.681, 11.296, 6.621], [4.475, 8.09, 10.767], [3.511, 1.247, 5.293], [8.193, 6.403, 10.831], [7.149, 11.884, 8.633], [1.111, 4.427, 1.41], [5.652, 10.647, 2.952], [11.802, 0.36, 1.684], [0.663, 8.837, 3.81], [2.766, 5.526, 5.215], [5.622, 4.6, 3.215], [6.0, 6.742, 11.993], [1.248, 12.199, 11.676], [3.759, 8.665, 7.886], [7.483, 1.529, 4.796], [2.474, 12.263, 1.383], [7.333, 7.723, 1.323], [8.998, 8.698, 10.496], [2.077, 10.369, 4.85], [4.274, 11.363, 4.693], [1.33, 8.369, 7.832], [9.122, 11.446, 0.962], [2.233, 1.493, 10.387], [1.873, 8.598, 1.774], [9.042, 6.498, 4.785], [7.286, 3.004, 0.78], [4.481, 2.111, 7.331], [10.466, 3.27, 1.031], [7.386, 9.572, 6.576], [0.092, 4.911, 7.15], [11.872, 8.34, 0.944], [0.183, 10.468, 7.857], [2.501, 6.866, 11.265], [3.801, 11.106, 8.067], [0.51, 7.386, 9.876], [3.668, 4.785, 10.768], [1.685, 4.026, 3.685], [4.135, 1.744, 1.538], [8.553, 8.845, 4.602], [10.345, 1.45, 3.738], [5.426, 10.217, 11.697], [6.36, 1.634, 2.491], [3.873, 10.313, 1.341], [4.428, 5.763, 8.705], [11.821, 3.861, 4.975], [11.048, 9.797, 2.702], [9.141, 5.006, 9.091], [0.743, 2.521, 8.905], [3.165, 4.27, 7.223], [8.65, 10.091, 8.469], [4.684, 5.523, 1.253], [10.788, 0.912, 11.445], [6.595, 1.12, 6.916], [4.967, 3.546, 0.075], [11.111, 6.174, 1.646], [8.919, 5.968, 0.777], [5.029, 6.039, 4.868], [1.857, 11.651, 6.779], [7.91, 1.368, 11.468], [6.088, 5.763, 6.998], [0.656, 2.274, 6.404], [8.386, 5.191, 6.749], [7.803, 9.643, 0.006], [6.013, 0.028, 10.612], [1.007, 6.833, 6.081], [8.051, 4.744, 3.225], [6.525, 8.54, 3.444], [8.704, 3.477, 5.082], [5.652, 8.028, 6.412], [0.851, 12.284, 4.208], [9.318, 2.68, 9.933]]}}, "structure_relaxed_by_dft": {"cubic_cell_side_angstrom": 12.344, "positions_angstrom": {"C": [[8.713, 4.169, 1.449], [8.782, 0.367, 4.097], [10.594, 2.791, 11.455], [1.677, 0.91, 5.643], [1.421, 3.594, 7.532]], "N": [[5.582, 7.687, 4.672], [12.068, 1.622, 7.787], [11.156, 0.106, 9.988], [10.296, 2.906, 4.686], [11.419, 0.127, 4.323], [9.848, 9.916, 4.028], [10.737, 11.271, 1.747], [10.841, 1.823, 2.101], [1.034, 0.17, 2.465], [12.156, 0.564, 0.058], [0.095, 7.384, 4.664], [4.428, 7.549, 9.083], [11.7, 4.548, 1.234], [9.258, 0.388, 12.108]], "Si": [[10.014, 11.481, 4.858], [4.17, 0.788, 9.338], [10.671, 0.901, 8.499], [2.429, 6.369, 1.148], [7.681, 12.044, 2.642], [12.038, 3.706, 10.615], [1.837, 3.508, 11.583], [10.317, 11.222, 7.233], [3.767, 2.902, 3.533], [12.198, 11.005, 10.129], [11.485, 5.516, 9.25], [11.351, 8.929, 11.009], [11.286, 6.16, 4.043], [5.68, 11.278, 6.611], [4.492, 8.072, 10.78], [3.514, 1.28, 5.294], [8.177, 6.388, 10.841], [7.178, 11.897, 8.595], [1.124, 4.403, 1.412], [5.665, 10.624, 2.953], [11.797, 0.365, 1.694], [0.687, 8.829, 3.811], [2.784, 5.547, 5.21], [5.593, 4.606, 3.205], [6.019, 6.768, 12.042], [1.241, 12.215, 11.668], [3.746, 8.665, 7.89], [7.443, 1.525, 4.758], [2.464, 12.278, 1.371], [7.353, 7.733, 1.367], [8.993, 8.664, 10.493], [2.118, 10.345, 4.861], [4.285, 11.38, 4.679], [1.321, 8.38, 7.83], [9.134, 11.439, 0.938], [2.234, 1.503, 10.392], [1.886, 8.549, 1.77], [9.051, 6.502, 4.767], [7.254, 3.032, 0.792], [4.492, 2.146, 7.335], [10.465, 3.281, 1.042], [7.394, 9.569, 6.585], [0.072, 4.93, 7.145], [11.877, 8.341, 0.914], [0.2, 10.495, 7.855], [2.507, 6.886, 11.249], [3.809, 11.109, 8.097], [0.508, 7.4, 9.877], [3.679, 4.785, 10.736], [1.695, 4.026, 3.7], [4.133, 1.728, 1.531], [8.572, 8.845, 4.623], [10.338, 1.453, 3.739], [5.453, 10.217, 11.689], [6.348, 1.585, 2.463], [3.862, 10.324, 1.348], [4.433, 5.757, 8.682], [11.791, 3.827, 5.037], [11.036, 9.797, 2.698], [9.138, 5.005, 9.092], [0.738, 2.521, 8.913], [3.119, 4.286, 7.217], [8.657, 10.052, 8.48], [4.671, 5.499, 1.241], [10.79, 0.933, 11.454], [6.576, 1.112, 6.881], [4.956, 3.525, 0.042], [11.125, 6.192, 1.654], [8.933, 5.998, 0.79], [5.028, 6.026, 4.869], [1.886, 11.649, 6.762], [7.913, 1.396, 11.488], [6.072, 5.745, 6.982], [0.597, 2.257, 6.383], [8.369, 5.191, 6.745], [7.842, 9.631, 0.012], [6.037, 0.029, 10.598], [1.02, 6.835, 6.088], [8.008, 4.768, 3.235], [6.543, 8.534, 3.471], [8.664, 3.472, 5.068], [5.651, 8.027, 6.43], [0.856, 12.266, 4.211], [9.321, 2.687, 9.94]]}}, "run_times": ["melt and quenches on learned NEPs in LAMMPS, and an anneal on PET-MAD-S 1.6, 6 runs (97 to 104 atoms): 3,921 to 4,773 s each on 4 vCPUs (AMD EPYC).", "r²SCAN+rVV10 relaxation in VASP, 6 runs (97 to 104 atoms): 535 to 1,389 s each on 16 vCPUs (AMD EPYC, Intel Xeon).", "r²SCAN response to a field in VASP, with no result: 76 s on 16 vCPUs (Intel Xeon).", "r²SCAN+rVV10 elastic constants in VASP, 6 runs (97 to 104 atoms): 713 to 1,786 s each on 16 vCPUs (AMD EPYC, Intel Xeon).", "HSE06 levels in VASP, 4 runs (97 to 104 atoms): 104 to 162 s each on 16 vCPUs (AMD EPYC, Intel Xeon).", "r²SCAN optical spectrum in VASP, 4 runs (97 to 104 atoms): 540 to 958 s each on 16 vCPUs (AMD EPYC).", "r²SCAN response to a field in VASP, 3 runs (97 to 103 atoms): 2,160 to 3,007 s each on 16 vCPUs (AMD EPYC).", "r²SCAN+rVV10 force constants in VASP, 3 runs (97 to 103 atoms): 914 to 1,218 s each on 16 vCPUs (AMD EPYC)."]}